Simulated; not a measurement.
{"what": "Modifying a surface, as before an etch: added O, on bare Au(100)", "coverage": "16 O atoms in the cell, which is 11.9 per nm², or 1 for each (1×1) cell of the unreconstructed face", "series": "The coverage changes, through 1, 4, 8, 12, 16, 24 and 32 in the cell.", "method": "Plane-wave PAW DFT in our DFT code, with a smooth cutoff centred on 570 eV, a Γ-centred 3×3 mesh, a dipole correction, and Gaussian smearing of 0.2 eV, extrapolated to zero. Slabs and gases were relaxed in r²SCAN+rVV10. RPBE and rev-vdW-DF2 are single points on the r²SCAN+rVV10 structures and lattice, and of those only rev-vdW-DF2 has dispersion. The cell keeps the untreated lattice, so a modified layer can be strained. Energies have no zero-point, thermal or spin–orbit terms, and none is a barrier. Each slab's energy had a search for lower electronic states, spin-polarised ones included. Each gas is the lowest of a few shapes, in each functional's own lowest spin, which needn't be the measured ground state.", "starting_surface": "Au₈₀, over 134.5 Å². The slab was cut from the bulk crystal, with 5 atomic layers. The lowest 2 are held at the bulk's places. It lacks any reconstruction that needs a larger cell or another number of atoms, which the real clean face can have.", "search": "Basin hopping with short anneals, on the learned potentials PET-MAD-XS and PET-MAD-S (1.6), which have no spin, tried 28,167 structures, with the added atoms on the surface, in its bonds and beneath it. From the lowest, 200 more were tried on another learned potential. The lowest structures on like materials, at a lower coverage (repeated at other sites) and with other added elements were also tried here, first on a learned potential. The surface's own atoms could move, but none was added or lost. A structure didn't count if a molecule had come off, if two like added atoms had bonded, if one lay among the held atoms, or if it stood over 6 Å above the starting top. DFT calculated 16 of them and relaxed 3, with PET-MAD-S choosing the optimiser's steps. DFT ranked them without spin, apart from the few that had a search for lower states. The lowest in this cell needn't be the real surface's form, nor one that it can reach.", "known_errors": "This kind's check against measurements passed for structures, and missed for energies and levels. In r²SCAN+rVV10, 25 bond lengths of adatoms on metals, Si and Ge were off by a mean 1.3% (0.03 Å), and the commonest site was right in all 30 layers, though for I on Ni(100) the lowest structure was a rebuilt one, and not the measured overlayer. It overbound H, O, Cl and I on metals by a mean 12% of the bond to the free atom (0.41 eV in 14 cases, against a mark of 8%), and by 28% in the four with a halogen. On those 14, rev-vdW-DF2 erred by 12% and RPBE by 5%. They take the lowest calculated coverage, which can be below the measured one. In r²SCAN+rVV10, eight changes of a work function, ionisation energy or electron affinity were off by a mean 38% (0.51 eV, against a mark of 25%), and 11 of 12 measured signs were right. The largest error was 87% (2.6 eV), for O on diamond, where the search found a rebuilt layer that the real surface needn't have. Against nine measured enthalpies of reactions among main-group gases, the bare electronic energies were off by a mean 2% (0.16 eV) in r²SCAN+rVV10, 8% in RPBE, 5% in rev-vdW-DF2 and 2% in HSE06. Against four of tungsten's fluorides, which also lack spin–orbit coupling, r²SCAN+rVV10 overbound by a mean 7% (0.9 eV). Removal energies haven't been checked against measurements, and aren't etch rates. They can jump by several eV between coverages, with how well the hole heals. Of about 1,600 whose remaining atoms another calculation also reached, a fifth were over 10% lower with the rest in its lowest known form. RPBE's removal energies can be far below the others'. In one test each on Si, TiN and HfO₂, relaxing the slabs in RPBE at its own volume raised them by 1, 5 and 19% (up to 0.65 eV), which closed under a fifth of that difference. A second search, twice as hard and from another seed, ended over 0.05 eV a cell above or below the first in 3 of 78 plain overlayers, and in 33 of 76 rebuilt layers. Those 33 differed by a median 3% of the mean reaction energy (0.04 eV), and four by over 10%. On the same structures and one k-point, VASP differed from our DFT code by a mean 0.7% in both 173 reaction energies (0.01 eV) and 100 removal energies (0.03 eV). Lower structures can still have been missed. A rebuilt layer's shift of levels depends on the structure that its search ended in, which all the methods share. In 76 such layers a second search moved it by a mean 22% (0.24 eV) in r²SCAN+rVV10, and by up to 2 eV, with a change of sign. It moved 78 plain overlayers' shifts by a mean 4%, and seven of those by 0.05 to 0.5 eV.", "lowest_structure_in_r²SCAN+rVV10": "Back bonds broken in the cell: 38. Added atoms that lie beneath a neighbour: 0. Atoms other than H, N, O, S and halogens that lie over 1.2 Å from the starting places that they best match: 8 Au (up to 1.9 Å). With so many moved, another matching of the atoms could give far fewer broken and new bonds.", "reaction_energies_eV (negative is downhill)": [{"reaction": "1/2 O₂(g) → O(surface)", "mean_from_the_starting_surface": {"r²SCAN+rVV10": -0.42, "RPBE": 0.05, "rev-vdW-DF2": -0.37}, "methods_on_its_sign": "they disagree, though the two with dispersion agree", "mean_from_12_to_16_in_the_cell": {"r²SCAN+rVV10": -0.47, "RPBE": 0.01, "rev-vdW-DF2": -0.44}}, {"reaction": "O(g) → O(surface)", "mean_from_the_starting_surface": {"r²SCAN+rVV10": -3.25, "RPBE": -2.85, "rev-vdW-DF2": -3.45}, "methods_on_its_sign": "they agree"}, {"reaction": "H₂O(g) → O(surface) + H₂(g)", "mean_from_the_starting_surface": {"r²SCAN+rVV10": 2.07, "RPBE": 2.41, "rev-vdW-DF2": 2.06}, "methods_on_its_sign": "they agree"}], "taking_off_an_atom": {"about": "The energy to take one atom of the surface into the gas, alone or with ligands from within 5 Å. PET-MAD-S ranked up to 12 unlike atoms that have enough within that reach, mostly with only their own and the nearest others, and DFT relaxed what the easiest of those left behind. That had no further search, so each value is an upper bound on its reaction's energy in this cell. A lone atom was taken from a modified site. Bonds and moves are net changes, since a like atom can drop into the hole. Only these products were tried.", "from_this_surface": [{"leaves_as": "Au(g)", "its_unpaired_electrons_in_r²SCAN+rVV10": 1, "energy_eV": {"r²SCAN+rVV10": 4.62, "RPBE": 3.16, "rev-vdW-DF2": 4.1}, "methods_on_the_sign": "they agree", "bonds_cut": {"Au–Au": 6, "Au–O": 2}, "atoms_tried": 2, "largest_move_of_the_rest_Å": 0.95}, {"leaves_as": "AuO(g)", "its_unpaired_electrons_in_r²SCAN+rVV10": 1, "energy_eV": {"r²SCAN+rVV10": 6.04, "RPBE": 4.09, "rev-vdW-DF2": 5.41}, "methods_on_the_sign": "they agree", "bonds_cut": {"Au–Au": 6, "Au–O": 3}, "its_ligands": "It had 1 of its 1 ligand already.", "atoms_tried": 2, "largest_move_of_the_rest_Å": 0.89}], "from_the_starting_surface": [{"leaves_as": "Au(g)", "its_unpaired_electrons_in_r²SCAN+rVV10": 1, "energy_eV": {"r²SCAN+rVV10": 4.23, "RPBE": 2.85, "rev-vdW-DF2": 3.81}, "methods_on_the_sign": "they agree", "bonds_cut": {"Au–Au": 8}, "atoms_tried": 1, "largest_move_of_the_rest_Å": 0.12}]}, "the_modified_layer": {"about": "All in r²SCAN+rVV10, as means over each group. For the surface's own atoms, two numbers are the values before and after the modification. Bonds are judged by distance. A back bond joins two of the starting surface's atoms, other than H and terminal groups, and counts as broken once it's 25% longer or another atom has gone into it. ICOHP (more negative for a stronger covalent bond, and not a bond energy) and the bond order ICOBI come from our DFT code's own, still provisional projection, and compare only between bonds of the same elements. Bader's charges are left out where their basins are in doubt. Löwdin's depend on the projection, and show only trends.", "added_atoms": [{"atoms": "16 O, bonded to 3 Au", "height_over_those_Å": 0.57, "Bader_charge_e": -0.81, "Löwdin_charge_e": -0.81, "O–Au": {"length_Å": 2.056, "range_Å": [1.99, 2.19], "ICOHP_eV": -2.83, "ICOBI": 0.38}}], "lowest_and_highest_added_atom_over_the_starting_top_Å": [1.36, 1.36], "mean_distance_to_the_nearest_like_added_atom_Å": {"O": 2.71}, "the_surface's_atoms": [{"atoms": "8 Au, bonded to 2 O of the added atoms", "rise_Å": -0.2, "Bader_charge_e": [-0.05, 0.38], "change_of_Löwdin_charge_e": 0.46, "back_bonds_an_atom": {"before": 8.0, "kept": 6.0, "broken": 2.0}, "kept_back_bonds": {"to": "Au", "length_Å": [2.888, 2.818], "ICOHP_eV": [-0.67, -0.86], "ICOBI": [0.107, 0.138]}}, {"atoms": "8 Au, bonded to 4 O of the added atoms", "rise_Å": 1.29, "Bader_charge_e": [-0.05, 1.18], "change_of_Löwdin_charge_e": 1.2, "back_bonds_an_atom": {"before": 8.0, "kept": 3.2, "broken": 4.8}, "kept_back_bonds": {"to": "Au", "length_Å": [2.893, 3.17], "ICOHP_eV": [-0.74, -0.07], "ICOBI": [0.122, 0.013]}}], "broken_back_bonds_in_the_cell": 38}, "levels_eV": {"work_function_before_and_after": {"r²SCAN+rVV10": [5.12, 6.33], "RPBE": [4.85, 5.93], "rev-vdW-DF2": [5.31, 6.34]}, "its_change": {"r²SCAN+rVV10": 1.21, "RPBE": 1.08, "rev-vdW-DF2": 1.03}}, "other_structures": {"others_that_r²SCAN+rVV10_relaxed_to_within_0.01_to_0.2_eV_a_cell": 0}, "structure": {"about": "Relaxed in r²SCAN+rVV10, in Cartesian Å, and without its 48 deepest atoms.", "cell": [[11.597, 0.0, 0.0], [0.0, 11.597, 0.0], [0.0, 0.0, 28.0]], "added": ["O 11.50 10.15 11.54", "O 5.70 7.25 11.54", "O 11.50 7.25 11.54", "O 5.70 10.15 11.54", "O 11.50 1.45 11.54", "O 5.70 1.45 11.54", "O 11.50 4.35 11.54", "O 5.70 4.35 11.54", "O 2.99 7.25 11.54", "O 8.79 10.15 11.54", "O 2.99 10.15 11.54", "O 8.79 7.25 11.54", "O 2.99 1.45 11.54", "O 2.99 4.35 11.54", "O 8.79 1.45 11.54", "O 8.79 4.35 11.54"], "others": ["Au 10.15 8.70 11.47", "Au 4.35 8.70 11.47", "Au 10.15 0.00 11.47", "Au 10.15 5.80 11.47", "Au 4.35 5.80 11.47", "Au 10.15 2.90 11.47", "Au 4.35 0.00 11.47", "Au 4.35 2.90 11.47", "Au 7.25 7.25 9.98", "Au 7.25 10.15 9.98", "Au 1.45 7.25 9.98", "Au 1.45 10.15 9.98", "Au 7.25 1.45 9.98", "Au 1.45 1.45 9.98", "Au 7.25 4.35 9.98", "Au 1.45 4.35 9.98", "Au 5.75 8.70 8.15", "Au 11.55 5.80 8.15", "Au 11.55 8.70 8.15", "Au 5.75 0.00 8.15", "Au 11.55 2.90 8.15", "Au 5.75 5.80 8.15", "Au 5.75 2.90 8.15", "Au 11.55 0.00 8.15", "Au 8.75 5.80 8.15", "Au 8.75 8.70 8.15", "Au 2.95 5.80 8.15", "Au 2.95 8.70 8.15", "Au 8.75 0.00 8.15", "Au 2.95 0.00 8.15", "Au 2.95 2.90 8.15", "Au 8.75 2.90 8.15"]}, "run_times": ["r²SCAN+rVV10 relaxation of the starting surface in our DFT code, with other functionals' single points (80 atoms): 1,830 s on 16 vCPUs (AMD EPYC).", "r²SCAN+rVV10 relaxations of a gas in our DFT code, with other functionals' single points, 6 runs (1 to 3 atoms): 29 to 971 s each on 8 vCPUs (AMD EPYC, Intel Xeon).", "relaxations with the treatment undone, on the learned potential PET-MAD-S (1.6): 31 s on 32 vCPUs (AMD EPYC 9755).", "r²SCAN+rVV10 relaxations of the surfaces that products leave behind, in our DFT code, with other functionals' single points, 2 runs (79 to 94 atoms): 999 to 4,884 s each on 32 vCPUs (AMD EPYC, Intel Xeon 6975P-C).", "basin hopping on the learned potentials PET-MAD-XS and PET-MAD-S (1.6), 2 runs (96 atoms): 2,059 to 2,802 s each on 16 vCPUs (AMD EPYC, Intel Xeon).", "random changes to structures, with no calculation: 6 s on 4 vCPUs (AMD EPYC).", "relaxations with a learned potential, and not DFT, 4 runs (96 atoms): 1 to 16 s each on one shared H100.", "r²SCAN+rVV10 relaxations of a coverage's candidates in our DFT code, with other functionals' single points (96 atoms): 4,630 s on 32 vCPUs (AMD EPYC 9755)."]}